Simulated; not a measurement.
{"series": "Responses to fields and strains: Fluorite oxides with 4 Y on cation sites, 2 Ti on cation sites and 2 anion vacancies, in a cell of 32 formula units, stress-free", "what_changes": "the host", "about": "These values are gathered from the members' own records, and the series may have further members that aren't given here. A pair of members is compared in the methods that have both. The methods disagree on it if two put it in opposite orders, each by more than any stated margin, and it's otherwise too close to tell if one is within that margin. Signs are counted likewise. A percentage is null where the mean size is within the margin. Agreement between methods doesn't show that they're right.", "quantities": [{"quantity": "the polar phase's mean static permittivity", "methods_and_checks": ["DFT, for one domain at 0 K, from structures that the learned potential PET-MAD proposed. Each functional has its own relaxations. Against measurements, the static permittivity of stress-free cells in r²SCAN+rVV10 had errors of −31 to +145% (8 values) in HfO2 and its alloys and −11 to +27% (6 values) in ZrO2 and its alloys."], "members": [{"member": "Hf0.5Zr0.5O2", "note": "In PBEsol, LDA and HSE06 the polar cell lies 25% of the way from the pure phase to the antipolar phase, so its piezoelectric constants can be far from an undistorted one's.", "r²SCAN+rVV10": 24.7, "r²SCAN": 25.3, "PBEsol": 26.2, "LDA": 25.1, "HSE06": 24.5}, {"member": "HfO2", "note": "In every method the polar cell lies 25% of the way from the pure phase to the antipolar phase, so its piezoelectric constants can be far from an undistorted one's.", "r²SCAN+rVV10": 23.0, "r²SCAN": 23.6, "PBEsol": 24.4, "LDA": 23.3, "HSE06": 22.9}, {"member": "ZrO2", "note": "In every method the polar cell lies 25 to 27% of the way from the pure phase to the antipolar phase, so its piezoelectric constants can be far from an undistorted one's.", "r²SCAN+rVV10": 27.3, "r²SCAN": 27.8, "PBEsol": 28.6, "LDA": 27.9, "HSE06": 26.7}], "agreement": {"margin": 0.3, "all methods": {"on_each_member's_sign": {"agree": 3, "disagree": 0}, "on_each_pair's_order": {"agree": 3, "disagree": 0}}, "r²SCAN against r²SCAN+rVV10": {"on_each_member's_sign": {"agree": 3, "disagree": 0}, "on_each_pair's_order": {"agree": 3, "disagree": 0}, "mean_difference": 0.567, "mean_absolute_difference_as_percent_of_the_mean_size": 2.3, "mean_absolute_difference_in_changes_between_members_as_percent_of_their_mean_size": 2.3}, "PBEsol against r²SCAN+rVV10": {"on_each_member's_sign": {"agree": 3, "disagree": 0}, "on_each_pair's_order": {"agree": 3, "disagree": 0}, "mean_difference": 1.4, "mean_absolute_difference_as_percent_of_the_mean_size": 5.6, "mean_absolute_difference_in_changes_between_members_as_percent_of_their_mean_size": 4.7}, "LDA against r²SCAN+rVV10": {"on_each_member's_sign": {"agree": 3, "disagree": 0}, "on_each_pair's_order": {"agree": 3, "disagree": 0}, "mean_difference": 0.433, "mean_absolute_difference_as_percent_of_the_mean_size": 1.7, "mean_absolute_difference_in_changes_between_members_as_percent_of_their_mean_size": 7.0}, "HSE06 against r²SCAN+rVV10": {"on_each_member's_sign": {"agree": 3, "disagree": 0}, "on_each_pair's_order": {"agree": 3, "disagree": 0}, "mean_difference": -0.3, "mean_absolute_difference_as_percent_of_the_mean_size": 1.2, "mean_absolute_difference_in_changes_between_members_as_percent_of_their_mean_size": 11.6}}}, {"quantity": "the polar phase's e33, in C/m²", "methods_and_checks": ["DFT, for one domain at 0 K, from structures that the learned potential PET-MAD proposed. Each functional has its own relaxations. Signs are for an axis along the polarisation, as counted from the fluorite structure. This quantity wasn't checked against measurements in HfO2 or ZrO2."], "members": [{"member": "Hf0.5Zr0.5O2", "note": "In PBEsol, LDA and HSE06 the polar cell lies 25% of the way from the pure phase to the antipolar phase, so its piezoelectric constants can be far from an undistorted one's.", "r²SCAN": -0.58, "PBEsol": -0.62, "LDA": -0.75, "HSE06": -0.53}, {"member": "HfO2", "note": "In every method the polar cell lies 25% of the way from the pure phase to the antipolar phase, so its piezoelectric constants can be far from an undistorted one's.", "r²SCAN": -0.57, "LDA": -0.65, "HSE06": -0.58}, {"member": "ZrO2", "note": "In every method the polar cell lies 25 to 27% of the way from the pure phase to the antipolar phase, so its piezoelectric constants can be far from an undistorted one's.", "r²SCAN": -0.5, "PBEsol": -0.54, "LDA": -0.53, "HSE06": -0.46}]}, {"quantity": "the polar phase's d33 with its plane clamped, in pm/V", "methods_and_checks": ["DFT, for one domain at 0 K, from structures that the learned potential PET-MAD proposed. Each functional has its own relaxations. Signs are for an axis along the polarisation, as counted from the fluorite structure. This quantity wasn't checked against measurements in HfO2 or ZrO2."], "members": [{"member": "Hf0.5Zr0.5O2", "note": "In PBEsol, LDA and HSE06 the polar cell lies 25% of the way from the pure phase to the antipolar phase, so its piezoelectric constants can be far from an undistorted one's.", "r²SCAN": -1.5, "PBEsol": -1.68, "LDA": -1.91, "HSE06": -1.33}, {"member": "HfO2", "note": "In every method the polar cell lies 25% of the way from the pure phase to the antipolar phase, so its piezoelectric constants can be far from an undistorted one's.", "r²SCAN": -1.44, "LDA": -1.62, "HSE06": -1.44}, {"member": "ZrO2", "note": "In every method the polar cell lies 25 to 27% of the way from the pure phase to the antipolar phase, so its piezoelectric constants can be far from an undistorted one's.", "r²SCAN": -1.33, "PBEsol": -1.47, "LDA": -1.38, "HSE06": -1.18}]}, {"quantity": "the tetragonal phase's mean static permittivity", "methods_and_checks": ["DFT, for one domain at 0 K, from structures that the learned potential PET-MAD proposed. Each functional has its own relaxations. Against measurements, the static permittivity of stress-free cells in r²SCAN+rVV10 had errors of −31 to +145% (8 values) in HfO2 and its alloys and −11 to +27% (6 values) in ZrO2 and its alloys."], "members": [{"member": "Hf0.5Zr0.5O2", "note": "In r²SCAN+rVV10, r²SCAN, PBEsol and HSE06 the tetragonal cell has distorted with the cell's own period, and only 62 to 67% of the Hf and Zr that could have eight bonds keep them. That can halve its permittivity.", "r²SCAN+rVV10": 34.1, "r²SCAN": 32.7, "PBEsol": 34.0, "LDA": 41.3, "HSE06": 30.9}, {"member": "HfO2", "note": "In every method the tetragonal cell has distorted with the cell's own period, and only 41 to 46% of the Hf and Zr that could have eight bonds keep them. That can halve its permittivity.", "r²SCAN+rVV10": 28.9, "r²SCAN": 30.0, "PBEsol": 30.3, "LDA": 29.0, "HSE06": 28.7}, {"member": "ZrO2", "note": "In r²SCAN+rVV10, r²SCAN, PBEsol and HSE06 the tetragonal cell has distorted with the cell's own period, and only 72 to 77% of the Hf and Zr that could have eight bonds keep them. That can halve its permittivity. In r²SCAN+rVV10 the tetragonal cell would deform if it were wholly free, so its permittivity is only that of a held cell. The other methods weren't tested for that.", "PBEsol": 35.9, "LDA": 31.7, "HSE06": 35.0}]}, {"quantity": "the monoclinic phase's mean static permittivity", "methods_and_checks": ["DFT, for one domain at 0 K, from structures that the learned potential PET-MAD proposed. Each functional has its own relaxations. Against measurements, the static permittivity of stress-free cells in r²SCAN+rVV10 had errors of −31 to +145% (8 values) in HfO2 and its alloys and −11 to +27% (6 values) in ZrO2 and its alloys."], "members": [{"member": "Hf0.5Zr0.5O2", "r²SCAN+rVV10": 19.3, "r²SCAN": 20.1, "PBEsol": 20.1, "LDA": 18.8, "HSE06": 19.9}, {"member": "HfO2", "r²SCAN+rVV10": 18.1, "r²SCAN": 18.8, "PBEsol": 18.9, "LDA": 17.9, "HSE06": 19.1}, {"member": "ZrO2", "r²SCAN+rVV10": 20.5, "r²SCAN": 21.5, "PBEsol": 21.2, "LDA": 19.7, "HSE06": 20.4}], "agreement": {"margin": 0.2, "all methods": {"on_each_member's_sign": {"agree": 3, "disagree": 0}, "on_each_pair's_order": {"agree": 3, "disagree": 0}}, "r²SCAN against r²SCAN+rVV10": {"on_each_member's_sign": {"agree": 3, "disagree": 0}, "on_each_pair's_order": {"agree": 3, "disagree": 0}, "mean_difference": 0.833, "mean_absolute_difference_as_percent_of_the_mean_size": 4.3, "mean_absolute_difference_in_changes_between_members_as_percent_of_their_mean_size": 12.5}, "PBEsol against r²SCAN+rVV10": {"on_each_member's_sign": {"agree": 3, "disagree": 0}, "on_each_pair's_order": {"agree": 3, "disagree": 0}, "mean_difference": 0.767, "mean_absolute_difference_as_percent_of_the_mean_size": 4.0, "mean_absolute_difference_in_changes_between_members_as_percent_of_their_mean_size": 4.2}, "LDA against r²SCAN+rVV10": {"on_each_member's_sign": {"agree": 3, "disagree": 0}, "on_each_pair's_order": {"agree": 3, "disagree": 0}, "mean_difference": -0.5, "mean_absolute_difference_as_percent_of_the_mean_size": 2.6, "mean_absolute_difference_in_changes_between_members_as_percent_of_their_mean_size": 25.0}, "HSE06 against r²SCAN+rVV10": {"on_each_member's_sign": {"agree": 3, "disagree": 0}, "on_each_pair's_order": {"agree": 3, "disagree": 0}, "mean_difference": 0.5, "mean_absolute_difference_as_percent_of_the_mean_size": 2.9, "mean_absolute_difference_in_changes_between_members_as_percent_of_their_mean_size": 45.8}}}]}